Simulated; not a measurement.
{"formula": "C7H3Cl2N", "space_group": "C2/m", "property": "effective masses", "method": {"name": "r²SCAN+rVV10 without spin–orbit coupling or phonons, as the bare bands' conductivity masses, averaged over each edge's carriers at 300 K", "program": "The DFT code and BoltzTraP2 26.3.1"}, "notes": ["A carrier's mass is the harmonic mean over directions.", "The distance to the next band is the least at one k-point, among the states within 0.1 eV of the edge.", "A density-of-states mass gives the effective density of states at 300 K, and can lie under the conductivity mass where a band isn't parabolic.", "Values are capped at 50 mₑ. A heavier mass is only rough, and the interpolation's noise can make it far too light.", "Coordinates of k are in the reciprocal axes of the conventional cell.", "The remaining notes are on the crystal's structure and ground state.", "In a crystal of molecules, the gap in r²SCAN+rVV10 was typically 35 to 45% narrower than by G₀W₀ in our tests."], "values": {"electron_mass_mₑ": 5.3, "electron_masses_by_direction_mₑ": {"along c": 2.5, "along b": 12, "normal to the bc plane": 12}, "electron_density_of_states_mass_mₑ": 4.3, "effective_density_of_conduction_states_at_300_K_per_cm3": 2.2e+20, "conduction_bottom_at": "zone-boundary point k = (1, 0, −0.5)", "distance_to_the_next_conduction_band_eV": 0.0, "hole_mass_mₑ": 8.0, "hole_masses_by_direction_mₑ": {"along c": 3.2, "along b": 20, "normal to the bc plane": "over 50"}, "hole_density_of_states_mass_mₑ": 7.2, "effective_density_of_valence_states_at_300_K_per_cm3": 4.9e+20, "valence_top_at": "zone-boundary point k = (0, 1, 0)", "distance_to_the_next_valence_band_eV": 0.0}, "structure": {"cell": {"a": 17.845, "b": 20.435, "c": 3.731, "beta": 101.47}, "sites": [["C", "4g", 0, 0.1117, 0], ["C", "4g", 0, 0.2481, 0], ["C", "4g", 0, 0.3174, 0], ["C", "4i", 0.1771, 0, 0.5784], ["C", "4i", 0.2502, 0, 0.4851], ["C", "4i", 0.3936, 0, 0.2943], ["C", "8j", 0.0628, 0.145, 0.9236], ["C", "8j", 0.0626, 0.2127, 0.9242], ["C", "8j", 0.1412, 0.4407, 0.6564], ["C", "8j", 0.2123, 0.441, 0.561], ["H", "4g", 0, 0.0587, 0], ["H", "4i", 0.4488, 0, 0.2151], ["H", "8j", 0.1111, 0.1187, 0.8609], ["H", "8j", 0.1133, 0.3949, 0.6914], ["N", "4g", 0, 0.3741, 0], ["N", "4i", 0.1174, 0, 0.6559], ["Cl", "8j", 0.1399, 0.2553, 0.8301], ["Cl", "8j", 0.2443, 0.1318, 0.5113]], "relaxed_in": "r²SCAN+rVV10", "starting_structure": "a measured one from the Crystallography Open Database"}, "ground_state": {"method": "r²SCAN+rVV10", "program": "dft", "energy_above_hull_meV_per_atom": 321, "magnetic_order": "none"}, "notes_on_the_results": {"notes": ["Holes, whose edge lies at the zone-boundary point k = (0, 1, 0): 3.21 mₑ along c, 20.4 along b and 73 normal to the bc plane, with a harmonic mean of 8.02. Their density-of-states mass, with all bands and valleys, is 7.25 mₑ. At the edge's own wavevector, the next band lies 0.03 eV lower. Among the states within 0.1 eV of the edge, that vertical distance falls to zero.", "The remaining notes are on the crystal's structure and ground state.", "Its volume ends 5% smaller than in the measured structure from which it began. The calculation leaves out thermal and zero-point expansion."], "on_the_method": {"known_error": "We have no test on crystals of molecules or on bands as narrow as its electrons' and holes', whose masses depend strongly on the functional, and whose real carriers often hop as small polarons."}}, "run_times": {"this_property": ["r²SCAN+rVV10 single point with band energies, 6 runs (52 atoms, 20 k-points): from 10 s (bands at 1 k-point) to 2.2 min (bands at 320 k-points) on 16 vCPUs (Intel Xeon), summing to 6.7 min.", "BoltzTraP2, band interpolation and Boltzmann transport (52 atoms, 10 bands, 236 irreducible k-points): 3 s on 4 vCPUs (AMD EPYC).", "Together these used 1.8 vCPU-hours."]}}